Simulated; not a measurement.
{"formula": "Fe4Zn5", "space_group": "I4/mmm", "property": "relaxed structure and formation energy", "method": {"name": "r²SCAN", "program": "dft", "known_error": "On magnetic metals in our tests, it missed measured formation enthalpies by 0.08 eV per atom and volumes by 2% on average. Its competing phases and elements may have used any of our builds. Put on one zero, their energies agreed within 0.13 meV per atom in nine of ten, but about one magnetic run in fifty ended in another state."}, "notes": ["A learned potential took the relaxation's first steps, and DFT finished it. No distortion of lower symmetry was looked for, except any that an order of spins or orbitals brings, so the crystal may be unstable against one.", "The hull is built from a list of measured and predicted phases of these elements, in the same method. Most of those were relaxed by a learned potential and then loosely by DFT, which in a few left the potential's cell as it was.", "In our tests the cohesive energies of 22 transition metals missed by 0.4 eV per atom on average, and a compound carries its elements' errors in proportion.", "The states at the Fermi level are averaged over about 0.1 eV.", "A label such as Zn1 counts that element's sites, in the structure's order.", "The formation energy is relative to ferromagnetic bcc Fe and hcp Zn.", "Our list of phases has no other structure of this formula, so none was compared.", "r²SCAN puts the magnetic metals Cr, Fe and Co too low in energy beside many of their compounds, so one that has been made can seem unstable, most of all where that element is among its competing phases. In our tests, the formation energies of CoSb, Co₂P, Zr₂Co, HfCo₂, FeGe, FeSi and Cr₃Si lay about 0.1 to 0.2 eV per atom above measured ones, but those of Pt's alloys with Cr or Fe (CrPt₃, FePt, FePt₃ and Fe₃Pt) lay about as far below.", "r²SCAN can give a metal moments that are too large, or that the real one lacks, and can choose the wrong order."], "structure": {"cell": {"a": 8.429, "c": 3.249}, "sites": [["Fe", "8i", 0.3411, 0, 0], ["Zn", "2a", 0, 0, 0], ["Zn", "8h", 0.3314, 0.3314, 0]], "relaxed_in": "r²SCAN", "before_relaxation": {"source": "a calculated one from the Open Quantum Materials Database", "space_group": "I4/mmm", "cell": {"a": 8.541, "c": 3.166}, "sites": [["Fe", "8i", 0.3425, 0, 0], ["Zn", "2a", 0, 0, 0], ["Zn", "8h", 0.3311, 0.3311, 0]]}}, "values": {"formation_energy_eV_per_atom": -0.011, "energy_above_hull_meV_per_atom": 13, "cohesive_energy_eV_per_atom": 2.9, "band_gap_eV": 0.0, "states_at_fermi_level_per_eV_per_atom": 0.4, "unenhanced_sommerfeld_coefficient_mJ_per_K2_per_mol_of_atoms": 0.94, "density_g_per_cm3": 7.92, "volume_Å3_per_atom": 12.82, "magnetic_order": "ferromagnetic", "kind_of_order_is_decided_in_this_method": true, "net_moment_μB_per_formula_unit": 10.57, "dimensions_of_bonding": 3, "is_polar": false, "nearest_neighbours_Å": {"Fe–Fe": 2.49, "Zn–Zn": 2.53}, "neighbours": {"Fe": "5 Fe (4 at 2.49 and 1 at 2.68 Å) and 7 Zn (4 at 2.60, 2 at 2.79 and 1 at 2.88 Å)", "Zn1": "8 Zn at 2.58 Å and 4 Fe at 2.88 Å", "Zn2": "6 Zn (2 at 2.53, 2 at 2.58 and 2 at 2.84 Å) and 6 Fe (4 at 2.60 and 2 at 2.79 Å)"}, "lowest_mixture_of_other_formulas": [{"formula": "Fe4Zn9", "space_group": "I-43m", "share_of_atoms": 0.802, "formation_energy_eV_per_atom": -0.031, "structure_is_from": "the Materials Project"}, {"formula": "Fe", "share_of_atoms": 0.198}], "energy_above_that_mixture_meV_per_atom": 13}, "notes_on_the_results": {"notes": ["The relaxed crystal is itself among the listed phases, one from OQMD."]}, "run_times": {"relaxation_and_ground_state": ["The learned potential PET-OMat, first guess at the structure, which DFT may not use (9 atoms): 12 s on 4 vCPUs (AMD EPYC).", "r²SCAN single point, 11 runs: from 5 s (9 atoms, 375 k-points, light settings) to 69 s (18 atoms, 540 k-points, spin-polarised) on 4 vCPUs, summing to 4.7 min.", "r²SCAN single point, 7 runs (spin-polarised): from 5 s (18 atoms, 192 k-points, light settings) to 32 s (36 atoms, 192 k-points, light settings) on 16 vCPUs (AMD EPYC), summing to 81 s.", "r²SCAN single point (18 atoms, 192 k-points, spin-polarised, light settings): 3 s on one H100 GPU.", "r²SCAN relaxation, 3 runs (spin-polarised): from 25 s (9 atoms, 375 k-points, 7 steps) to 46 s (18 atoms, 160 k-points, 4 steps) on 4 vCPUs, summing to 1.9 min.", "r²SCAN relaxation, 3 runs (spin-polarised): from 12 s (18 atoms, 192 k-points, 6 steps) to 22 s (9 atoms, 1,080 k-points, 5 steps) on 16 vCPUs (AMD EPYC), summing to 50 s.", "r²SCAN single point (9 atoms, 375 k-points, spin-polarised, light settings): 21 s on 4 vCPUs (AMD EPYC).", "r²SCAN single point with band energies (9 atoms, 1,080 k-points, bands at 229 k-points, spin-polarised): 50 s on 4 vCPUs (Intel Xeon 6975P-C).", "Together these used 67 vCPU-minutes and 3 s of an H100."]}}